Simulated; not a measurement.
{"formula": "ErCrO3", "space_group": "Pnma", "property": "infrared spectrum", "method": {"name": "r²SCAN+U (U = 1 eV on Cr), from the harmonic vibrations at Γ and the Born charges, with those charges from Berry phases, and with the electronic permittivity in HSE06", "program": "our DFT code", "known_error": "In our tests of r²SCAN on 200 measured infrared and Raman lines of 41 crystals, half of the frequencies were within 1.6% and nine in ten within 7%, soft ones worst, but no intensity was compared with a measurement; none of those tests used our PAW files with 4f in the core or was on a magnet."}, "notes": ["By symmetry, the optical modes are 7Ag + 5B1g + 7B2g + 5B3g, seen in Raman spectra alone; 9B1u + 7B2u + 9B3u, seen in infrared spectra alone; and 8Au, seen in neither.", "Only a few kinds of bond are examined in naming a mode's motion, so it may also stretch others.", "The lines are at their harmonic, transverse frequencies. Stability away from Γ wasn't calculated. Intensities are areas, averaged over directions and for a mole of the formula as it's written. A relative one has the largest as 100, and is null where symmetry forbids the line. Brackets give the direction of the field that is absorbed. Only the main shares of the kinetic energy are given.", "The remaining notes are on the crystal's structure and ground state.", "Er is calculated as trivalent, with its 4f electrons held in the core, so their moment and levels are left out. Its PAW file is pslibrary's, regenerated with an added f projector that was set by agreement with VASP.", "In our tests on oxides, the gap in r²SCAN with a U missed measured ones by 0.5 eV on average, and was about as often too wide as too narrow.", "r²SCAN+U can choose the wrong magnetic order, or give one to a crystal that really has none."], "caution": "Some of these results are doubtful; see the notes after them.", "structure": {"cell": {"a": 5.515, "b": 7.496, "c": 5.191}, "sites": [["Er", "4c", 0.0709, 0.25, 0.4799], ["Cr", "4a", 0, 0, 0], ["O", "4c", 0.4602, 0.25, 0.6134], ["O", "8d", 0.1964, 0.5574, 0.6908]], "relaxed_in": "r²SCAN+U (U = 1 eV on Cr)", "starting_structure": "a measured one from the Crystallography Open Database"}, "values": {"infrared_active_lines": 25, "strongest_line_cm-1": 481, "its_intensity_km_per_mol": 608, "total_intensity_km_per_mol": 4287, "highest_polar_longitudinal_frequency_cm-1": 734, "lines": [{"frequency_cm-1": 85, "symmetry": "Au", "relative_intensity": null, "raman_active": false, "kinetic_energy": "Er 85%"}, {"frequency_cm-1": 110, "symmetry": "B2g", "relative_intensity": null, "raman_active": true, "kinetic_energy": "Er 97%"}, {"frequency_cm-1": 114, "symmetry": "Ag", "relative_intensity": null, "raman_active": true, "kinetic_energy": "Er 97%"}, {"frequency_cm-1": 121, "symmetry": "B3u (∥ a)", "relative_intensity": 0, "raman_active": false, "kinetic_energy": "Er 87%"}, {"frequency_cm-1": 125, "symmetry": "B3g", "relative_intensity": null, "raman_active": true, "kinetic_energy": "Er 96%"}, {"frequency_cm-1": 136, "symmetry": "B1u (∥ c)", "relative_intensity": 0, "raman_active": false, "kinetic_energy": "Er 88%"}, {"frequency_cm-1": 139, "symmetry": "B1g", "relative_intensity": null, "raman_active": true, "kinetic_energy": "Er 84%, O 16%"}, {"frequency_cm-1": 139, "symmetry": "Ag", "relative_intensity": null, "raman_active": true, "kinetic_energy": "Er 92%"}, {"frequency_cm-1": 166, "symmetry": "B2g", "relative_intensity": null, "raman_active": true, "kinetic_energy": "Er 99%"}, {"frequency_cm-1": 169, "symmetry": "B2u (∥ b)", "relative_intensity": 33, "raman_active": false, "kinetic_energy": "O 46%, Er 29%, Cr 25%"}, {"frequency_cm-1": 184, "symmetry": "B1u (∥ c)", "relative_intensity": 35, "raman_active": false, "kinetic_energy": "Er 34%, O 34%, Cr 32%"}, {"frequency_cm-1": 186, "symmetry": "Au", "relative_intensity": null, "raman_active": false, "kinetic_energy": "Cr 44%, O 43%"}, {"frequency_cm-1": 208, "symmetry": "B2u (∥ b)", "relative_intensity": 1, "raman_active": false, "kinetic_energy": "Cr 70%, O 24%"}, {"frequency_cm-1": 213, "symmetry": "B3u (∥ a)", "relative_intensity": 21, "raman_active": false, "kinetic_energy": "Cr 41%, Er 36%, O 23%"}, {"frequency_cm-1": 257, "symmetry": "Au", "relative_intensity": null, "raman_active": false, "kinetic_energy": "Cr 83%, O 17%"}, {"frequency_cm-1": 262, "symmetry": "B1g", "relative_intensity": null, "raman_active": true, "kinetic_energy": "O 90%"}, {"frequency_cm-1": 281, "symmetry": "Ag", "relative_intensity": null, "raman_active": true, "kinetic_energy": "O 92%"}, {"frequency_cm-1": 290, "symmetry": "B3u (∥ a)", "relative_intensity": 5, "raman_active": false, "kinetic_energy": "Cr 61%, O 39%"}, {"frequency_cm-1": 299, "symmetry": "Au", "relative_intensity": null, "raman_active": false, "kinetic_energy": "O 73%, Cr 27%"}, {"frequency_cm-1": 324, "symmetry": "B3u (∥ a)", "relative_intensity": 0, "raman_active": false, "kinetic_energy": "O 57%, Cr 35%"}, {"frequency_cm-1": 325, "symmetry": "B3g", "relative_intensity": null, "raman_active": true, "kinetic_energy": "O 96%"}, {"frequency_cm-1": 334, "symmetry": "B1u (∥ c)", "relative_intensity": 4, "raman_active": false, "kinetic_energy": "Cr 74%, O 19%"}, {"frequency_cm-1": 334, "symmetry": "B2g", "relative_intensity": null, "raman_active": true, "kinetic_energy": "O 99%"}, {"frequency_cm-1": 338, "symmetry": "B1u (∥ c)", "relative_intensity": 22, "raman_active": false, "kinetic_energy": "O 78%, Cr 21%"}, {"frequency_cm-1": 350, "symmetry": "Ag", "relative_intensity": null, "raman_active": true, "kinetic_energy": "O 99%"}, {"frequency_cm-1": 353, "symmetry": "B2u (∥ b)", "relative_intensity": 32, "raman_active": false, "kinetic_energy": "Cr 59%, O 41%"}, {"frequency_cm-1": 370, "symmetry": "B2u (∥ b)", "relative_intensity": 1, "raman_active": false, "kinetic_energy": "Cr 83%, O 16%"}, {"frequency_cm-1": 374, "symmetry": "Au", "relative_intensity": null, "raman_active": false, "kinetic_energy": "Cr 93%"}, {"frequency_cm-1": 377, "symmetry": "B1u (∥ c)", "relative_intensity": 5, "raman_active": false, "kinetic_energy": "Cr 58%, O 38%"}, {"frequency_cm-1": 383, "symmetry": "B3u (∥ a)", "relative_intensity": 6, "raman_active": false, "kinetic_energy": "O 55%, Cr 41%"}, {"frequency_cm-1": 387, "symmetry": "B2g", "relative_intensity": null, "raman_active": true, "kinetic_energy": "O 99%"}, {"frequency_cm-1": 409, "symmetry": "B1g", "relative_intensity": null, "raman_active": true, "kinetic_energy": "O 95%"}, {"frequency_cm-1": 412, "symmetry": "B3u (∥ a)", "relative_intensity": 97, "raman_active": false, "kinetic_energy": "O 55%, Cr 44%"}, {"frequency_cm-1": 432, "symmetry": "B1u (∥ c)", "relative_intensity": 22, "raman_active": false, "kinetic_energy": "Cr 56%, O 42%", "motion": "stretches Cr–O"}, {"frequency_cm-1": 440, "symmetry": "Ag", "relative_intensity": null, "raman_active": true, "kinetic_energy": "O 98%"}, {"frequency_cm-1": 440, "symmetry": "Au", "relative_intensity": null, "raman_active": false, "kinetic_energy": "O 77%, Cr 22%"}, {"frequency_cm-1": 458, "symmetry": "B2u (∥ b)", "relative_intensity": 75, "raman_active": false, "kinetic_energy": "O 79%, Cr 20%"}, {"frequency_cm-1": 481, "symmetry": "B1u (∥ c)", "relative_intensity": 100, "raman_active": false, "kinetic_energy": "O 76%, Cr 23%", "motion": "stretches Cr–O"}, {"frequency_cm-1": 487, "symmetry": "B3g", "relative_intensity": null, "raman_active": true, "kinetic_energy": "O 100%"}, {"frequency_cm-1": 501, "symmetry": "B3u (∥ a)", "relative_intensity": 59, "raman_active": false, "kinetic_energy": "O 80%, Cr 19%", "motion": "stretches Cr–O"}, {"frequency_cm-1": 502, "symmetry": "Ag", "relative_intensity": null, "raman_active": true, "kinetic_energy": "O 100%"}, {"frequency_cm-1": 509, "symmetry": "B2g", "relative_intensity": null, "raman_active": true, "kinetic_energy": "O 99%"}, {"frequency_cm-1": 532, "symmetry": "B2u (∥ b)", "relative_intensity": 0, "raman_active": false, "kinetic_energy": "O 87%", "motion": "stretches Cr–O"}, {"frequency_cm-1": 541, "symmetry": "B1u (∥ c)", "relative_intensity": 0, "raman_active": false, "kinetic_energy": "O 98%"}, {"frequency_cm-1": 543, "symmetry": "Au", "relative_intensity": null, "raman_active": false, "kinetic_energy": "O 85%", "motion": "stretches Cr–O"}, {"frequency_cm-1": 553, "symmetry": "B3u (∥ a)", "relative_intensity": 50, "raman_active": false, "kinetic_energy": "O 93%", "motion": "stretches Cr–O"}, {"frequency_cm-1": 557, "symmetry": "B2g", "relative_intensity": null, "raman_active": true, "kinetic_energy": "O 100%"}, {"frequency_cm-1": 562, "symmetry": "Au", "relative_intensity": null, "raman_active": false, "kinetic_energy": "O 89%", "motion": "stretches Cr–O"}, {"frequency_cm-1": 564, "symmetry": "B2u (∥ b)", "relative_intensity": 78, "raman_active": false, "kinetic_energy": "O 89%", "motion": "stretches Cr–O"}, {"frequency_cm-1": 564, "symmetry": "B1g", "relative_intensity": null, "raman_active": true, "kinetic_energy": "O 100%", "motion": "stretches Cr–O"}, {"frequency_cm-1": 572, "symmetry": "B3g", "relative_intensity": null, "raman_active": true, "kinetic_energy": "O 100%", "motion": "stretches Cr–O"}, {"frequency_cm-1": 574, "symmetry": "Ag", "relative_intensity": null, "raman_active": true, "kinetic_energy": "O 100%", "motion": "stretches Cr–O"}, {"frequency_cm-1": 576, "symmetry": "B3u (∥ a)", "relative_intensity": 13, "raman_active": false, "kinetic_energy": "O 77%, Cr 23%"}, {"frequency_cm-1": 577, "symmetry": "B1u (∥ c)", "relative_intensity": 43, "raman_active": false, "kinetic_energy": "O 94%", "motion": "stretches Cr–O"}, {"frequency_cm-1": 677, "symmetry": "B1g", "relative_intensity": null, "raman_active": true, "kinetic_energy": "O 99%", "motion": "stretches Cr–O"}, {"frequency_cm-1": 690, "symmetry": "B2g", "relative_intensity": null, "raman_active": true, "kinetic_energy": "O 100%", "motion": "stretches Cr–O"}, {"frequency_cm-1": 707, "symmetry": "B3g", "relative_intensity": null, "raman_active": true, "kinetic_energy": "O 100%", "motion": "stretches Cr–O"}]}, "ground_state": {"method": "r²SCAN+U", "program": "our DFT code", "energy_above_hull_meV_per_atom": 0, "magnetic_order_without_4f_moments": "antiferromagnetic"}, "notes_on_the_results": {"notes": ["The field's k-mesh was a little too coarse. So HSE06's response is corrected by half of the change that PBEsol+U shows from that mesh to a converged one, since HSE06's electronic permittivity changed by about that share in our tests. Uncorrected, the mean electronic permittivity is 4.56. In our tests HSE06's electronic permittivity was 5% below the measured one in MnO, and 7 to 25% below PBEsol+U's in four oxides.", "The second strongest line, at 412 cm⁻¹, is 97% as strong as the strongest, so a small error could make them change places.", "The Born charges, as means over directions and each element's atoms, are 3.87 for Er, 3.35 for Cr and −2.41 for O. A line's dipole needn't follow from the mean Born charges, since their principal values run from −3.28 to −1.64 for O.", "The remaining notes are on the crystal's structure and ground state.", "Learned potentials relaxed some other structures of this formula and put them higher, and DFT didn't calculate them, so one may still be lower."]}, "run_times": {"this_property": ["Our DFT code, r²SCAN+U finite-difference Γ-point phonons with their ground state (20 atoms, 54 k-points, spin-polarised): 9.5 min on 16 vCPUs (AMD EPYC).", "Our DFT code, r²SCAN+U single point with Berry-phase polarisation (20 atoms, 60 k-points, spin-polarised): 27 s on 4 vCPUs (AMD EPYC).", "Our DFT code, r²SCAN+U single point with Berry-phase polarisation, 17 runs (20 atoms, 60 k-points, spin-polarised): 15 to 21 s each on 16 vCPUs (AMD EPYC), summing to 4.9 min.", "Our DFT code, HSE06 single point (20 atoms, 18 k-points, spin-polarised): 1.9 min on 16 vCPUs (AMD EPYC).", "Our DFT code, HSE06 DFPT permittivity and Born charges with their ground state (20 atoms, 18 k-points, spin-polarised): 14 min on 16 vCPUs (AMD EPYC).", "Our DFT code, PBEsol+U single point (20 atoms, 54 k-points, spin-polarised): 24 s on 4 vCPUs (AMD EPYC).", "Our DFT code, PBEsol+U single point (20 atoms, 200 k-points, spin-polarised): 22 s on 16 vCPUs (AMD EPYC).", "Our DFT code, PBEsol+U single point with band energies, 2 runs (20 atoms, 200 k-points, spin-polarised): 30 s (bands at 56 k-points) and 38 s (bands at 101 k-points) on 16 vCPUs (AMD EPYC).", "Our DFT code, PBEsol+U DFPT permittivity and Born charges with their ground state, 2 runs (20 atoms, spin-polarised): 32 s (18 k-points) and 3.6 min (72 k-points, 288-point k-mesh for the field's response in a reduced basis) on 16 vCPUs (AMD EPYC).", "Together these used 9.8 vCPU-hours."]}}